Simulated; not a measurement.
{"formula": "Ni3Pt2", "space_group": "P-1", "property": "relaxed structure and formation energy", "method": {"name": "r²SCAN", "program": "dft", "known_error": "On magnetic metals in our tests, it missed measured formation enthalpies by 0.08 eV per atom and volumes by 2% on average. Its competing phases and elements may have used one too. Put on one zero, their energies agreed within 0.13 meV per atom in nine of ten, but about one magnetic run in fifty ended in another state."}, "notes": ["A learned potential took the relaxation's first steps, and DFT finished it. No distortion of lower symmetry was looked for, except any that an order of spins or orbitals brings, so the crystal may be unstable against one.", "The values with spin–orbit coupling rest on a further run, with no atom moved and the spins started along c. All the others leave it out.", "The hull is built from a list of measured and predicted phases of these elements, in the same method. Most of those were relaxed by a learned potential and then loosely by DFT, which in a few left the potential's cell as it was.", "In our tests the cohesive energies of 22 transition metals missed by 0.4 eV per atom on average, and a compound carries its elements' errors in proportion.", "The states at the Fermi level are averaged over about 0.1 eV.", "A label such as Ni1 counts that element's sites, in the structure's order.", "The formation energy is relative to ferromagnetic fcc Ni and fcc Pt.", "Our list of phases has no other structure of this formula, so none was compared.", "r²SCAN can give a metal moments that are too large, or that the real one lacks, and can choose the wrong order."], "values": {"formation_energy_eV_per_atom": -0.076, "energy_above_hull_meV_per_atom": 39, "cohesive_energy_eV_per_atom": 5.14, "band_gap_eV": 0.0, "states_at_fermi_level_per_eV_per_atom": 0.91, "unenhanced_sommerfeld_coefficient_mJ_per_K2_per_mol_of_atoms": 2.14, "density_g_per_cm3": 14.77, "volume_Å3_per_atom": 12.73, "magnetic_order": "ferromagnetic", "kind_of_order_is_decided_in_this_method": true, "net_moment_μB_per_formula_unit": 3.24, "formation_energy_with_spin_orbit_eV_per_atom": -0.07, "band_gap_with_spin_orbit_eV": 0.0, "states_at_fermi_level_with_spin_orbit_per_eV_per_atom": 0.95, "dimensions_of_bonding": 3, "is_polar": false, "nearest_neighbours_Å": {"Ni–Ni": 2.5, "Ni–Pt": 2.53}, "neighbours": {"Ni1": "6 Ni at 2.50 to 2.75 Å and 6 Pt at 2.59 to 2.79 Å [cuboctahedron]", "Ni2": "7 Ni at 2.50 to 2.77 Å and 5 Pt at 2.53 to 2.71 Å [cuboctahedron]", "Ni3": "8 Ni at 2.52 to 2.77 Å and 4 Pt at 2.53 to 2.67 Å [cuboctahedron]", "Pt1": "8 Ni at 2.53 to 2.79 Å and 4 Pt at 2.67 to 2.84 Å [cuboctahedron]", "Pt2": "7 Ni at 2.56 to 2.71 Å and 5 Pt at 2.61 to 2.73 Å [cuboctahedron]"}, "lowest_mixture_of_other_formulas": [{"formula": "NiPt", "space_group": "P4/mmm", "share_of_atoms": 0.6, "formation_energy_eV_per_atom": -0.132, "structure_is_from": "the Materials Project"}, {"formula": "Ni3Pt", "space_group": "Pm-3m", "share_of_atoms": 0.4, "formation_energy_eV_per_atom": -0.09, "structure_is_from": "the Materials Project"}], "energy_above_that_mixture_meV_per_atom": 39}, "structure": {"cell": {"a": 4.533, "b": 5.306, "c": 5.814, "alpha": 103.12, "beta": 96.97, "gamma": 107.3}, "sites": [["Ni", "2i", 0.1039, 0.4534, 0.2135], ["Ni", "2i", 0.2972, 0.8349, 0.5958], ["Ni", "2i", 0.3041, 0.3597, 0.5976], ["Pt", "2i", 0.1014, 0.9562, 0.2239], ["Pt", "2i", 0.4862, 0.7415, 0.9961]], "relaxed_in": "r²SCAN", "before_relaxation": {"source": "a calculated one from the Alexandria database", "space_group": "P-1", "cell": {"a": 4.589, "b": 5.346, "c": 5.837, "alpha": 103.35, "beta": 96.88, "gamma": 107.25}, "sites": [["Ni", "2i", 0.102, 0.452, 0.2108], ["Ni", "2i", 0.3009, 0.8378, 0.5943], ["Ni", "2i", 0.3048, 0.3597, 0.5961], ["Pt", "2i", 0.0957, 0.9533, 0.2209], ["Pt", "2i", 0.487, 0.7427, 0.9971]]}}, "notes_on_the_results": {"notes": ["The relaxed crystal is itself among the listed phases, one from Alexandria."]}, "run_times": {"relaxation_and_ground_state": ["The learned potential PET-OMat, first guess at the structure, which DFT may not use (10 atoms): 9 s on 4 vCPUs (Intel Xeon).", "r²SCAN single point (10 atoms, 80 k-points, spin-polarised): 35 s on 4 vCPUs (AMD EPYC).", "r²SCAN single point, 30 runs: from 13 s (10 atoms, 384 k-points, light settings) to 82 s (20 atoms, 192 k-points, spin-polarised, light settings) on 16 vCPUs (AMD EPYC), summing to 20 min.", "r²SCAN relaxation, 5 runs (spin-polarised): from 43 s (10 atoms, 336 k-points, 5 steps) to 94 s (10 atoms, 336 k-points, 7 steps) on 16 vCPUs (AMD EPYC), summing to 6.2 min.", "r²SCAN single point, 3 runs (spin-polarised, light settings): from 87 s to 3.7 min (both of those: 10 atoms, 384 k-points) on 16 vCPUs (AMD EPYC), summing to 8.1 min.", "r²SCAN single point, 6 runs (spin-polarised, light settings): from 2.2 min (10 atoms, 384 k-points) to 9.2 min (20 atoms, 216 k-points) on 32 vCPUs (AMD EPYC), summing to 25 min.", "r²SCAN single point, with its SCF unconverged, 6 runs (spin-polarised, light settings): from 3.3 min (10 atoms, 384 k-points) to 4.4 min (20 atoms, 210 k-points) on 16 vCPUs (AMD EPYC), summing to 23 min.", "r²SCAN single point with band energies, 3 runs (10 atoms, 770 k-points, spin-polarised): from 74 s (bands at 305 k-points) to 83 s (bands at 304 k-points) on 16 vCPUs (AMD EPYC), summing to 4.0 min.", "r²SCAN single point with density of states (10 atoms, 175 k-points, 1,400-point k-mesh for the density of states, spin-polarised): 63 s on 16 vCPUs (AMD EPYC).", "r²SCAN+SOC single point with density of states (10 atoms, 175 k-points, 1,400-point k-mesh for the density of states): 15 min on 16 vCPUs (AMD EPYC).", "Together these used 34 vCPU-hours."]}}